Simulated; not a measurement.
{"what": "The passage of one Fe atom through graphene with a divacancy.", "series": ["Metals through graphene with a divacancy (the metal changes)", "Fe through openings in graphene (the opening changes)", "Fe through sheets with a divacancy (the sheet changes)"], "method": "Plane-wave PAW DFT in our DFT code, with a smooth cutoff about 510 eV, Gaussian smearing of 0.05 eV, a dipole correction and a search for lower electronic states at each minimum and top. Structures, and every value that names no other method, are from r²SCAN+rVV10 on a shifted 2×2 k-mesh, at its own lattice constant. The values of HSE06+rVV10, rev-vdW-DF2, RPBE are single points at those structures, and not their own minima or saddles. HSE06's rVV10 has our DFT code's own fitted damping. RPBE has no dispersion. Each value under energies includes the change that r²SCAN+rVV10 gave on a shifted 4×4 k-mesh. The periodic cell is neutral, with one guest, and the sheet free-standing, with no substrate, metal film or field. Energies are static, with no zero-point or thermal terms, and with collinear spin and no spin–orbit coupling.", "search": "The learned potential PET-MAD-S 1.6 proposed the structures: it dropped the atom on up to ten spots of each face (or of one, where they're alike) and put it at 16 random places in the sheet, all within 2.5 Å of the defect's middle. The minima and tops given here were then relaxed in r²SCAN+rVV10, with every atom free and the cell fixed, the tops by a climbing elastic band. The atom was also dropped into the widest channel in r²SCAN+rVV10 itself. The path is the lowest over all those hops, which may be joined through copies by symmetry. Hops that looked far lower than the highest weren't climbed. No path was tried on which the atom stays behind in place of one of the sheet's, so a lower route may exist.", "lab_check": "The barriers are unchecked, as we found no measured one for a metal's passage through a known opening. Against related measurements, mostly on supported sheets or bulk crystals, r²SCAN+rVV10 missed two of our marks. Taking a top under the free atom's energy plus 0.3 eV as passable, it gave 4 of 5 reported outcomes (3 of them inferred with DFT's help), but not the only one that was blocked, Au at bilayer silica. For K on graphene it gave a binding 46% (0.46 eV) stronger, and a height just over 7% lower, than those on graphite, against marks of 25% and 7%. It met our marks on 6 bond lengths in graphene's holes (1.2% off on average; 4 are EXAFS fits of N-doped carbon powders) and on adatoms' sites and magnetism (5 of 6 right, but not Co's site).", "known_errors": "The search can miss a lower path or minimum. A second one, with other random starts and twice the effort, moved 5 of 58 random cases' barriers by over 0.1 eV: one down by 0.4 eV (53%), and four up by 8 to 14%. Another learned potential led DFT to a barrier over 0.1 eV lower in 2 of 27 (by 4 to 5%), and to such a deeper minimum in 1 of 28 (by 7% of its binding). Cells about twice as large moved 10 barriers by 0.05 eV on average (1.5% of their mean, but 45% of the smallest), and their binding energies by up to 7%, though the cases that depend most on the k-mesh weren't among them. In 4 cases VASP, on the same structures, differed by up to 0.02 eV in the barrier (at most 8%) and up to 0.13 eV in the binding energy (29% of that one).", "definitions": "A minimum counts if the guest has pulled none of the sheet's atoms from its place and lies within 3.3 Å of the defect's axis, or else only where no other was found. A landing is the lowest such one that an atom dropped from that side relaxed into, which can lie within the sheet, or at which the proposed paths stopped at over 0.5 Å from the middle on that side, if the way from there has the same top. A barrier is the path's top over that landing, so it leaves out the energy to get away again afterwards. The binding energy is the free atom's and the empty sheet's, less that of the deepest minimum that counts, which needn't lie on the path. A height is over the sheet's middle plane, as that lies about the atom. The solid metal is bcc Fe.", "doubts": ["Some of these results are doubtful; see the notes after them."], "empty_sheet": {"cell": "C70", "unstrained_lattice_constant_A": 2.455, "faces_are_alike": true, "widest_straight_channel_radius_to_the_nuclei_A": 1.77, "buckling_A": 0.01, "cell_moment_muB": {"r²SCAN+rVV10": 0.0, "HSE06+rVV10": 0.0, "rev-vdW-DF2": 0.0, "RPBE": 0.0}, "work_function_of_the_upper_face_eV": 4.47, "about": "This is the lowest form that was found from starts near the plain cut. One whose atoms have hopped to other sites could be lower.", "largest_move_as_the_opening_relaxed_A": 0.34}, "free_atom_moment_muB": {"r²SCAN+rVV10": 4.0, "HSE06+rVV10": 4.0, "rev-vdW-DF2": 4.0, "RPBE": 4.0}, "outcome": "In r²SCAN+rVV10 the opening holds the atom 5.5 eV more tightly than the perfect sheet does, so getting away costs more than passing.", "energies": {"barrier_from_above_eV": {"r²SCAN+rVV10": 0.17, "HSE06+rVV10": 0.06, "rev-vdW-DF2": 0.23, "RPBE": 0.24}, "binding_energy_eV": {"r²SCAN+rVV10": 6.2, "HSE06+rVV10": 5.4, "rev-vdW-DF2": 5.6, "RPBE": 4.67}, "top_over_the_free_atom_eV": {"r²SCAN+rVV10": -6.03, "HSE06+rVV10": -5.34, "rev-vdW-DF2": -5.37, "RPBE": -4.43}, "deepest_minimum_over_the_solid_metal_eV": {"r²SCAN+rVV10": -1.32}, "top_over_the_solid_metal_eV": {"r²SCAN+rVV10": -1.15}, "deepest_minimum_over_an_adatom_on_the_perfect_sheet_eV": {"r²SCAN+rVV10": -5.54, "HSE06+rVV10": -5.26, "rev-vdW-DF2": -5.06, "RPBE": -4.69}, "top_over_an_adatom_on_the_perfect_sheet_eV": {"r²SCAN+rVV10": -5.37, "HSE06+rVV10": -5.2, "rev-vdW-DF2": -4.82, "RPBE": -4.45}}, "agreement": {"barrier_from_above": "The 4 functionals span 0.18 eV (106% of r²SCAN+rVV10's value), and agree on the sign.", "binding_energy": "The 4 functionals span 1.53 eV (25% of r²SCAN+rVV10's value), and agree on the sign.", "top_over_the_free_atom": "The 4 functionals span 1.60 eV (27% of r²SCAN+rVV10's value), and agree on the sign."}, "landing_from_above": {"height_A": 0.46, "nearest_neighbours_A": {"C": [1.94, 1.94, 1.94, 1.94]}, "guest_hirshfeld_moment_muB": 3.17, "guest_bader_charge_e": 1.24, "sheet_bonds_opened": ["C–C from 1.81 to 2.61 Å", "C–C from 1.81 to 2.61 Å"], "largest_move_of_a_sheet_atom_A": 0.47, "cell_moment_muB": {"r²SCAN+rVV10": 4.0, "HSE06+rVV10": 4.0, "rev-vdW-DF2": 4.0, "RPBE": 4.0}, "work_function_of_the_upper_face_eV": 4.37}, "top_of_the_path": {"height_A": -0.0, "nearest_neighbours_A": {"C": [1.92, 1.92, 1.93, 1.93]}, "guest_hirshfeld_moment_muB": 3.22, "guest_bader_charge_e": 1.33, "sheet_bonds_opened": ["C–C from 1.81 to 2.67 Å", "C–C from 1.81 to 2.67 Å"], "largest_move_of_a_sheet_atom_A": 0.5, "cell_moment_muB": {"r²SCAN+rVV10": 4.0, "HSE06+rVV10": 4.0, "rev-vdW-DF2": 3.0, "RPBE": 3.12}, "about_the_moments": "On the finer k-mesh r²SCAN+rVV10 gives the cell 3.49 μB, so these moments, and the splitting of any levels, come partly from the coarser one.", "work_function_of_the_upper_face_eV": 4.75, "energy_of_bending_the_sheet_alone_eV": 2.87}, "path": {"about": "From above to below, in r²SCAN+rVV10, without the finer mesh. Energies count from the landing from above, and the images' include the smearing's entropy.", "steps": [{"minimum_eV": 0.0, "height_A": 0.46, "nearest_neighbours_A": {"C": [1.94, 1.94, 1.94, 1.94]}}, {"hop": "climbed", "top_eV": 0.24, "images_height_A": [0.46, 0.41, -0.0, -0.4, -0.46], "images_eV": [0.0, 0.02, 0.24, 0.03, 0.0], "images_cell_moment_muB": [4.0, 4.0, 4.0, 4.0, 4.0]}, {"minimum_eV": 0.0, "height_A": -0.46, "nearest_neighbours_A": {"C": [1.94, 1.94, 1.94, 1.94]}}], "crosses_this_far_from_the_axis_A": 0.0}, "structures": {"about": "Cartesian positions in Å, from r²SCAN+rVV10, of the guest and of 24 of the sheet's atoms about its way.", "cell": [[14.728, 0.0, 0.0], [-7.364, 12.755, 0.0], [0.0, 0.0, 14.0]], "empty": ["C -1.94 2.46 0.00", "C -0.87 1.54 0.00", "C -1.89 3.87 0.00", "C 1.89 -3.87 0.01", "C 0.87 -1.54 0.00", "C 1.94 -2.46 0.00", "C 1.77 0.02 0.00", "C 3.10 -0.45 0.00", "C 0.43 2.20 0.00", "C 1.69 1.48 0.00", "C -0.64 4.52 0.00", "C 0.53 3.72 0.00", "C 3.20 -1.84 0.01", "C 4.29 0.30 0.00", "C 2.95 2.32 0.00", "C 4.23 1.71 0.00", "C -4.29 -0.30 0.00", "C -2.95 -2.32 0.00", "C -3.10 0.45 0.00", "C -1.77 -0.02 0.00", "C -3.20 1.84 0.00", "C -0.53 -3.72 0.00", "C -1.69 -1.48 0.00", "C -0.43 -2.20 0.00"], "landing_from_above": ["Fe 0.00 0.00 0.57", "C -1.80 2.47 0.12", "C -0.55 1.83 0.20", "C -1.82 3.90 0.04", "C 1.82 -3.90 0.04", "C 0.55 -1.83 0.20", "C 1.79 -2.47 0.11", "C 1.86 0.44 0.20", "C 3.04 -0.32 0.12", "C 0.64 2.55 0.08", "C 1.89 1.83 0.08", "C -0.61 4.63 -0.01", "C 0.63 3.94 -0.01", "C 3.03 -1.75 0.11", "C 4.29 0.37 0.04", "C 3.10 2.52 -0.01", "C 4.31 1.78 -0.01", "C -4.29 -0.37 0.04", "C -3.10 -2.52 -0.01", "C -3.04 0.32 0.12", "C -1.86 -0.44 0.20", "C -3.03 1.75 0.11", "C -0.63 -3.94 -0.01", "C -1.89 -1.83 0.08", "C -0.64 -2.55 0.08"], "top_of_the_path": ["Fe 0.00 0.00 0.00", "C -1.79 2.48 0.12", "C -0.55 1.83 0.24", "C -1.82 3.90 0.12", "C 1.82 -3.90 -0.12", "C 0.55 -1.83 -0.25", "C 1.79 -2.48 -0.13", "C 1.86 0.44 0.24", "C 3.04 -0.31 0.12", "C 0.64 2.56 0.27", "C 1.90 1.84 0.27", "C -0.61 4.63 0.14", "C 0.63 3.96 0.19", "C 3.03 -1.75 0.00", "C 4.29 0.37 0.12", "C 3.11 2.53 0.19", "C 4.32 1.79 0.14", "C -4.29 -0.37 -0.12", "C -3.11 -2.53 -0.19", "C -3.04 0.31 -0.13", "C -1.86 -0.44 -0.25", "C -3.03 1.75 0.00", "C -0.63 -3.96 -0.19", "C -1.90 -1.84 -0.27", "C -0.64 -2.56 -0.27"]}, "notes_on_the_results": {"doubts": ["The finer k-mesh moved r²SCAN+rVV10's barrier from 0.23 to 0.17 eV, so it probably depends on the cell's size too."]}, "run_times": ["relaxation with r²SCAN+rVV10 in our DFT code (2 atoms): 4 s on 8 vCPUs (AMD EPYC).", "starting structures, relaxed by the learned potential PET-MAD-S 1.6 (70 atoms): 71 s on 4 vCPUs (AMD EPYC).", "r²SCAN+rVV10 relaxations in our DFT code, with searches for lower electronic states, 22 runs (70 to 71 atoms): 85 to 672 s each on 16 vCPUs (AMD EPYC).", "a search for resting places and paths, by the learned potential PET-MAD-S 1.6 (71 atoms): 169 s on 8 vCPUs (AMD EPYC).", "r²SCAN+rVV10 climbing elastic band in our DFT code, with a search for lower electronic states at its top (71 atoms): 1,132 s on 16 vCPUs (AMD EPYC).", "single points in our DFT code, with searches for lower electronic states, by r²SCAN+rVV10, rev-vdW-DF2, RPBE, 4 runs (1 to 71 atoms): 343 to 1,294 s each on 16 vCPUs (AMD EPYC).", "HSE06+rVV10 single point in our DFT code, started from r²SCAN+rVV10's, with searches for lower electronic states, 4 runs (1 to 71 atoms): 28 to 49 s each on one H200.", "single points in our DFT code, with searches for lower electronic states, by r²SCAN+rVV10 (70 atoms): 220 s on 16 vCPUs (AMD EPYC).", "r²SCAN+rVV10 relaxation of the solid metal in our DFT code (1 atoms): 9 s on 8 vCPUs (AMD EPYC)."]}